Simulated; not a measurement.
{"formula": "CoPd5P", "space_group": "P4/mmm", "property": "magnetocrystalline anisotropy and orbital moments", "method": {"name": "r²SCAN with spin–orbit coupling, in the projected form, by second variation, summed by tetrahedra", "program": "dft", "known_error": "On 20 ferromagnetic metals in our tests, given their measured structures and orders, it had the measured easy direction for 16 and the anisotropy constant within a factor of two for 10, but another order can reverse its sign. r²SCAN has no unique form for spins that can tilt. On 60 random magnets with small cells, in the DFT code but with smearing, older PAW data and coarser k-meshes, the spin–orbit part in its multicollinear form, which we trust less, differed from the projected form's by a median of 21%, and had the other sign for 6. In the projected form, second variation came within 10% of self-consistent runs for 56 of the 58 of those that had both."}, "notes": ["These values belong to the calculated collinear order, which may well not be the real one, and another order would have others.", "The anisotropy field is 2K/M, the magnetic hardness is √(K/μ₀M²), and the bound on the energy product is for a coercivity as large as that field.", "The anisotropy is for 0 K, and includes the dipolar energy. We haven't tested the orbital moments against measurements.", "An element's sites are numbered as they come in the structure.", "The remaining notes are on the crystal's structure and ground state.", "r²SCAN puts the magnetic metals Cr, Fe and Co too low in energy beside many of their compounds, so one that has been made can seem unstable, most of all where that element is among its competing phases.", "r²SCAN can give a metal moments that are too large, or that the real one lacks, and can choose the wrong order."], "caution": "The crystal's structure or ground state is in some doubt; see the notes after the results.", "values": {"anisotropy_constant_MJ_per_m3": 0.35, "anisotropy_energy_meV_per_magnetic_atom": 0.22, "easy_axis": "c", "direction_is_clear_of_the_k_point_error": true, "anisotropy_field_T": 2.6, "magnetic_hardness_parameter": 1.95, "bound_on_the_energy_product_kJ_per_m3": 23, "spin_magnetisation_T": 0.34, "orbital_moments_μB": {"spins along c": {"Co": 0.094, "Pd1": 0.022, "Pd2": 0.006, "P": 0.0}, "spins along a": {"Co": 0.081, "Pd1": 0.019, "Pd2": 0.006, "P": 0.002}}}, "structure": {"cell": {"a": 3.883, "c": 6.789}, "sites": [["Co", "1a", 0, 0, 0], ["Pd", "1c", 0.5, 0.5, 0], ["Pd", "4i", 0, 0.5, 0.2905], ["P", "1d", 0.5, 0.5, 0.5]], "relaxed_in": "r²SCAN", "starting_structure": "a calculated one from the Alexandria database"}, "ground_state": {"method": "r²SCAN", "program": "dft", "energy_above_hull_meV_per_atom": 16, "magnetic_order": "ferromagnetic", "kind_of_order_is_decided_in_this_method": false}, "notes_on_the_results": {"notes": ["Spin–orbit coupling is added to the collinear state by second variation. In r²SCAN the spin moments within atomic spheres are Co 2.49, Pd1 0.18, Pd2 0.09 μB.", "The easy axis is c. Spins at right angles to it, along a, cost 0.224 meV per magnetic atom more, so K = 0.350 MJ/m³, to within about 0.044 from the k-points and how they are summed.", "In meV per magnetic atom, the energy along a less that along c is made of +0.246 from spin–orbit coupling in second variation with smearing, −0.003 from removing the smearing and −0.020 from the dipolar fields between the atoms (without a sample's shape). Half the change in each element's spin–orbit energy is Co +0.234, Pd +0.002, P +0.001. That splits what two elements cause together equally between them, and would add up to the first part if second order were exact.", "Orbital moments are means over a site's atoms, projected on orthogonalised (Löwdin) atomic orbitals, in second variation, and positive where parallel to the atom's spin.", "The dipolar part is summed over the spin density of the run without spin–orbit coupling. It leaves out each atom's field on itself, taking an atom to be all the points that lie nearest to it.", "In its projected form, r²SCAN sees the spin density only along the direction that is being tested, so a tilt of the spins away from that direction has no exchange field.", "The finest k-mesh has 3,456 points. The directions' energies are summed on it by tetrahedra, which have no smearing but converge more slowly with the k-mesh. The density, the spin and orbital moments and the elements' shares have a Gaussian smearing of 0.1 eV. The PAW data and the cutoff, of 561 eV, are the defaults of the DFT code.", "The remaining notes are on the crystal's structure and ground state.", "The magnetic order is undecided, since the lowest states are too close to rank with confidence."]}, "run_times": {"this_property": ["r²SCAN single point (7 atoms, 432 k-points, spin-polarised): 18 s on 4 vCPUs (Intel Xeon).", "NumPy and SciPy, dipolar sum over the spin density: 3 s on 4 vCPUs (Intel Xeon).", "r²SCAN single point with force-theorem magnetic anisotropy, continued from the converged state (7 atoms, 432 k-points, 3,456-point k-mesh for the non-self-consistent bands, spin-polarised): 1.9 min on 4 vCPUs (Intel Xeon).", "Together these used 9.0 vCPU-minutes."]}}